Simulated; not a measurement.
{"series": "Permittivity and gap: rock-salt MO with 8 Sr for M in 16 formula units, with its cations in a quasi-random order, stress-free", "what_changes": "M", "about": "These values are gathered from the members' own records, and the series may have further members that aren't given here. A pair of members is compared in the methods that have both. The methods disagree on it if two put it in opposite orders, each by more than any stated margin, and it's otherwise too close to tell if one is within that margin. Signs are counted likewise. A percentage is null where the mean size is within the margin. Agreement between methods doesn't show that they're right.", "quantities": [{"quantity": "1000 over the mean static permittivity", "methods_and_checks": [{"for": ["Ca"], "about": "DFT in VASP at 0 K, in small ordered cells, from structures that the learned potential PET-MAD proposed. Each functional has its own relaxations. Of the checks against measurements that bear on such cells, r²SCAN+rVV10 passed 2 and missed 1, as the members' records say. It missed the check of changes with doping and alloying. A doped cell is one arrangement in one shape of cell, either of which can decide the sign of a change."}, {"for": ["Mg"], "about": "DFT in VASP at 0 K, in small ordered cells, from structures that the learned potential PET-MAD proposed. Each functional has its own relaxations. Of the checks against measurements that bear on such cells, r²SCAN+rVV10 passed 2 and missed 1, as the members' records say. It missed the check of changes with doping and alloying. A doped cell is one arrangement in one shape of cell, either of which can decide the sign of a change. Measured films of about Mg₁₃Be₃O₁₆ have a permittivity of 18 (Lee and others), nearly twice MgO's, which this method misses: r²SCAN+rVV10 gives about 9.6, against MgO's 9.5."}], "members": [{"member": "Ca", "note": "As the cell repeats, its added Sr atoms form an endless network of sites under 4 Å apart.", "r²SCAN+rVV10": 53.3, "PBEsol": 44.9, "LDA": 47.6}, {"member": "Mg", "note": "As the cell repeats, its added Sr atoms form an endless network of sites under 4 Å apart. By formal charges, its ions' shifts give a polarisation in µC/cm² of 7.3 in r²SCAN+rVV10, 7.1 in PBEsol and 5.8 in the LDA.", "r²SCAN+rVV10": 73.8, "PBEsol": 67.7, "LDA": 70.6}], "agreement": {"margin": 0.6, "all methods": {"on_each_member's_sign": {"agree": 2, "disagree": 0}, "on_each_pair's_order": {"agree": 1, "disagree": 0}}, "PBEsol against r²SCAN+rVV10": {"on_each_member's_sign": {"agree": 2, "disagree": 0}, "on_each_pair's_order": {"agree": 1, "disagree": 0}, "mean_difference": -7.25, "mean_absolute_difference_as_percent_of_the_mean_size": 11.4, "mean_absolute_difference_in_changes_between_members_as_percent_of_their_mean_size": 11.2}, "LDA against r²SCAN+rVV10": {"on_each_member's_sign": {"agree": 2, "disagree": 0}, "on_each_pair's_order": {"agree": 1, "disagree": 0}, "mean_difference": -4.45, "mean_absolute_difference_as_percent_of_the_mean_size": 7.0, "mean_absolute_difference_in_changes_between_members_as_percent_of_their_mean_size": 12.2}}}, {"quantity": "the permittivity between fields of ±1 MV/cm along the most polarisable axis", "methods_and_checks": ["DFT in VASP at 0 K, in small ordered cells, from structures that the learned potential PET-MAD proposed. Each functional has its own relaxations. For such cells it has no check against measurements. A doped cell is one arrangement in one shape of cell, either of which can decide the sign of a change."], "members": [{"member": "Ca", "note": "As the cell repeats, its added Sr atoms form an endless network of sites under 4 Å apart.", "r²SCAN+rVV10": 19.2, "PBEsol": 23.0, "LDA": 21.8}, {"member": "Mg", "note": "As the cell repeats, its added Sr atoms form an endless network of sites under 4 Å apart.", "r²SCAN+rVV10": 14.8, "PBEsol": 15.9, "LDA": 14.7}], "agreement": {"margin": 0.6, "all methods": {"on_each_member's_sign": {"agree": 2, "disagree": 0}, "on_each_pair's_order": {"agree": 1, "disagree": 0}}, "PBEsol against r²SCAN+rVV10": {"on_each_member's_sign": {"agree": 2, "disagree": 0}, "on_each_pair's_order": {"agree": 1, "disagree": 0}, "mean_difference": 2.45, "mean_absolute_difference_as_percent_of_the_mean_size": 14.4, "mean_absolute_difference_in_changes_between_members_as_percent_of_their_mean_size": 61.4}, "LDA against r²SCAN+rVV10": {"on_each_member's_sign": {"agree": 2, "disagree": 0}, "on_each_pair's_order": {"agree": 1, "disagree": 0}, "mean_difference": 1.25, "mean_absolute_difference_as_percent_of_the_mean_size": 7.9, "mean_absolute_difference_in_changes_between_members_as_percent_of_their_mean_size": 61.4}}}, {"quantity": "the gap, in eV", "methods_and_checks": ["DFT in VASP at 0 K, in small ordered cells, from structures that the learned potential PET-MAD proposed. Each functional has its own relaxations, but for the hybrids and any G₀W₀, which are on the r²SCAN+rVV10 structures. Of the checks against measurements that bear on such cells, HSE06 passed 1 and missed none, as the members' records say. A doped cell is one arrangement in one shape of cell, either of which can decide the sign of a change."], "members": [{"member": "Ca", "note": "As the cell repeats, its added Sr atoms form an endless network of sites under 4 Å apart.", "r²SCAN+rVV10": 3.85, "PBEsol": 3.27, "LDA": 3.16, "HSE06": 4.97, "dielectric-dependent hybrid": 5.78}, {"member": "Mg", "note": "As the cell repeats, its added Sr atoms form an endless network of sites under 4 Å apart.", "r²SCAN+rVV10": 3.38, "PBEsol": 2.75, "LDA": 2.91, "HSE06": 4.36, "dielectric-dependent hybrid": 5.31}], "agreement": {"margin": 0.02, "all methods": {"on_each_member's_sign": {"agree": 2, "disagree": 0}, "on_each_pair's_order": {"agree": 1, "disagree": 0}}, "PBEsol against r²SCAN+rVV10": {"on_each_member's_sign": {"agree": 2, "disagree": 0}, "on_each_pair's_order": {"agree": 1, "disagree": 0}, "mean_difference": -0.605, "mean_absolute_difference_as_percent_of_the_mean_size": 16.7, "mean_absolute_difference_in_changes_between_members_as_percent_of_their_mean_size": 10.6}, "LDA against r²SCAN+rVV10": {"on_each_member's_sign": {"agree": 2, "disagree": 0}, "on_each_pair's_order": {"agree": 1, "disagree": 0}, "mean_difference": -0.58, "mean_absolute_difference_as_percent_of_the_mean_size": 16.0, "mean_absolute_difference_in_changes_between_members_as_percent_of_their_mean_size": 46.8}, "HSE06 against r²SCAN+rVV10": {"on_each_member's_sign": {"agree": 2, "disagree": 0}, "on_each_pair's_order": {"agree": 1, "disagree": 0}, "mean_difference": 1.05, "mean_absolute_difference_as_percent_of_the_mean_size": 29.0, "mean_absolute_difference_in_changes_between_members_as_percent_of_their_mean_size": 29.8}, "dielectric-dependent hybrid against r²SCAN+rVV10": {"on_each_member's_sign": {"agree": 2, "disagree": 0}, "on_each_pair's_order": {"agree": 1, "disagree": 0}, "mean_difference": 1.93, "mean_absolute_difference_as_percent_of_the_mean_size": 53.4, "mean_absolute_difference_in_changes_between_members_as_percent_of_their_mean_size": 0.0}}}]}